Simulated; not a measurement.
{"formula": "NbCo2", "space_group": "Fd-3m", "property": "phonon-limited electrical resistivity", "method": {"name": "An attempt at harmonic phonons and their coupling to each spin's electrons by linear response in PBEsol, without spin–orbit coupling", "program": "dft", "known_error": "It leaves out magnons and disorder of the spins, and in our tests it gave 0.24 to 0.79 times the measured resistivities of seven magnets that are ordered at 300 K, and Fe's current a polarisation of 21%, against 77% measured in a film (arXiv:2412.20531)."}, "notes": ["It's in PBEsol since we don't run r²SCAN's linear response on magnets.", "The remaining notes are on the crystal's structure and ground state.", "r²SCAN puts the magnetic metals Cr, Fe and Co too low in energy beside many of their compounds, so one that has been made can seem unstable, most of all where that element is among its competing phases.", "r²SCAN can give a metal moments that are too large, or that the real one lacks, and can choose the wrong order."], "structure": {"origin_choice": 2, "cell": {"a": 6.778}, "sites": [["Nb", "8a", 0.125, 0.125, 0.125], ["Co", "16d", 0.5, 0.5, 0.5]], "relaxed_in": "r²SCAN", "starting_structure": "a measured one from the Crystallography Open Database"}, "values": {"resistivity_300K_microohm_cm": null}, "ground_state": {"method": "r²SCAN", "program": "dft", "energy_above_hull_meV_per_atom": 15, "magnetic_order": "ferromagnetic"}, "notes_on_the_results": {"notes": ["No value is given. PBEsol loses its moments, so the response would be of another state than the ground state's. Either state may be the real one."]}, "run_times": {"this_property": ["PBEsol single point, 3 runs (6 atoms): from 2 s (5×5×5 k-mesh, spin-polarised) to 13 s (11×11×11 k-mesh, spin-polarised) on 4 vCPUs, summing to 19 s.", "PBEsol relaxation (6 atoms, 8×8×8 k-mesh, spin-polarised, 6 steps): 7 s on 4 vCPUs (Intel Xeon 6975P-C).", "Together these used 1.7 vCPU-minutes."]}}